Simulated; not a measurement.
{"material": "amorphous SiO₂/largely crystalline HfO₂ with an oxide layer of 50% Ag and 50% Sn", "family": "dipole layers between amorphous silica and largely crystalline hafnia", "design": {"dopant": "Ag", "codopant": "Sn", "share": 50}, "added_cations_1e14_per_cm2": {"Ag": 3.63, "Sn": 3.63}, "method": "Learned potentials made this structure. NEP89 quenched the two films, and PET-MAD relaxed them, and then, with every mass set to 25 u, melted the middle of the stack at 5000 K, held it at 3200 K for 4.5 ps, cooled it to 1400 K in 9 ps and then to 100 K, and relaxed it. r²SCAN at 500 eV (PAW, Γ point, dipole correction) then relaxed it for up to 12 steps, towards 0.12 eV/Å. Atoms tagged 0 stayed where the potentials put them, and those tagged 2 moved as one body. The undoped stacks' and crystalline oxides' values were calculated beforehand in the DFT code, with the same PAW files. A threshold shift is the vacuum step of a blank, which is the same stack with a layer of HfO₂, less this stack's.", "check_against_measurements": "This method missed its check: for six elements, differences between mean shifts were 0.32 V off, where 0.25 was allowed and predicting no change gives 0.44. That supports a large change's direction, and not its size. The other quantities are unchecked. No measured shift was compared for Ag. No measured shift was compared for Sn.", "limits": "There is no silicon channel, gate metal or fixed charge, and the layer was put at the interface by hand. The potentials have no explicit long-range electrostatics. PET-MAD's energies favour large dipoles more than r²SCAN's do, so it probably exaggerates differences between layers. The slab's free faces can set its gap. The melt's height is fixed by an assumed volume for each oxide, which the added thickness mostly repeats.", "note": "This is one small glass. Its step scatters from glass to glass by 0.6 to 1.2 V, depending on the layer, so only the mean of many is a prediction. A state's shares are as the DFT code divides it among the atoms, and another division would give other shares.", "zero_of_the_shifts": "The blank only adds HfO₂ to HfO₂, which should shift nothing, yet its vacuum step lies 0.26 ± 0.05 V from that of the stack with no layer, for an unknown cause. So the zero of these shifts is unsure by about that much, and those from the blank were mostly more negative than the measured ones.", "threshold_shift_of_all_cells_V": {"mean": -0.548, "standard_error": 0.089, "cells": 108, "mean_from_the_stack_with_no_layer": -0.274}, "r2SCAN": {"vacuum_step_hafnia_less_silica_eV": -0.091, "slab_gap_eV": 1.743, "highest_filled_state_shares": {"O": 0.4, "Si": 0.0, "Hf": 0.02, "Ag": 0.57, "Sn": 0.01}, "lowest_empty_state_shares": {"O": 0.5, "Si": 0.01, "Hf": 0.05, "Ag": 0.28, "Sn": 0.15}, "threshold_shift_V": -1.402, "largest_force_left_eV_per_angstrom": 0.281, "dopants": {"Ag": {"effective_coordination_number": 2.66, "oxygen_bond_angstrom": 2.299, "share_of_its_oxygens_on_Si": 0.2, "share_of_its_oxygens_on_Hf": 0.5}, "Sn": {"effective_coordination_number": 4.89, "oxygen_bond_angstrom": 2.037, "share_of_its_oxygens_on_Si": 0.06, "share_of_its_oxygens_on_Hf": 0.75}}, "Si_O_Si_bridges": 46, "oxygens_on_one_Si": 4, "O_O_bonds": 0}, "HSE06_on_that_structure": {"vacuum_step_hafnia_less_silica_eV": -0.123, "slab_gap_eV": 2.746}, "structure_from_the_learned_potentials": {"cell_angstrom": [10.5, 10.5, 29.0], "elements": "O Si Si O O Si Si O O Si O O Si O O O O O Si O O O O O O O O O Si O O Si O O O Si Si O O O Si O O O Si O O Si O O Si Si Si O Si O O O O Si O O Si Si Si O Si Si O O O O Hf Hf O Hf Hf O O O Hf Hf O O O O O O O O O O Hf O O O Hf Hf Hf O O O O O O Hf O Hf O O O O O O O O O Hf Hf Hf O O O Hf O O O Hf O O Hf Hf Hf O O Hf O O Hf O O Hf O Hf O Ag O O O O O Ag O Sn Sn Ag O O Ag O Sn Sn", "tags": "100010111110100100110000101010101110111100001000010111000110101000100110121112112212122212122221121221112221121211222221211111121211212222111122111111111111111111", "positions_angstrom": [[9.954, 0.173, 9.827], [2.773, 7.508, 6.132], [5.548, 6.995, 6.937], [3.584, 1.217, 7.878], [1.797, 1.606, 9.912], [3.217, 6.475, 8.643], [8.065, 6.165, 11.53], [2.209, 2.793, 12.344], [3.93, 2.906, 9.773], [6.762, 1.149, 11.088], [8.559, 2.58, 9.201], [2.497, 7.604, 7.732], [1.158, 2.301, 11.23], [8.548, 8.969, 5.975], [0.393, 4.509, 6.711], [9.396, 9.424, 12.037], [6.854, 7.806, 7.449], [10.115, 5.268, 9.074], [3.334, 1.441, 9.451], [5.022, 8.31, 11.069], [9.142, 8.653, 8.545], [6.147, 5.694, 6.175], [2.276, 0.732, 5.745], [8.913, 0.657, 7.512], [8.292, 4.689, 10.859], [10.33, 0.14, 5.367], [0.293, 1.182, 12.055], [8.212, 4.478, 7.418], [9.554, 0.405, 11.385], [4.796, 1.503, 5.595], [6.888, 6.892, 10.635], [2.027, 4.667, 6.665], [3.92, 0.14, 10.232], [8.208, 1.225, 11.854], [0.1, 3.407, 10.758], [0.05, 9.358, 8.965], [5.34, 3.667, 9.682], [1.112, 8.397, 12.842], [5.746, 0.258, 11.992], [2.552, 8.538, 15.088], [6.69, 4.342, 6.876], [7.545, 0.778, 5.251], [4.416, 7.71, 5.98], [2.776, 3.269, 6.255], [9.338, 3.919, 9.906], [5.593, 3.934, 8.018], [2.401, 5.958, 5.697], [9.656, 5.201, 7.527], [9.346, 6.672, 6.916], [6.26, 2.593, 10.549], [8.824, 0.057, 5.98], [4.493, 9.776, 11.495], [10.491, 8.226, 11.677], [0.698, 8.489, 10.195], [1.202, 10.078, 6.072], [2.55, 5.073, 8.153], [4.798, 6.534, 8.297], [9.546, 6.916, 11.582], [3.472, 6.687, 10.214], [6.364, 1.635, 6.008], [5.304, 5.066, 10.482], [6.475, 1.238, 7.59], [5.205, 6.749, 10.478], [3.366, 1.736, 6.362], [7.773, 1.135, 8.574], [0.888, 9.844, 7.663], [2.199, 9.308, 13.731], [8.456, 7.984, 7.24], [6.737, 3.186, 5.763], [3.443, 9.643, 12.711], [7.18, 0.259, 9.778], [1.851, 8.677, 5.479], [4.413, 3.271, 19.667], [4.585, 2.168, 23.323], [0.931, 10.278, 18.259], [8.299, 3.239, 19.616], [2.768, 7.801, 16.954], [2.834, 1.02, 23.747], [10.108, 2.123, 19.457], [8.108, 9.307, 17.898], [2.831, 10.085, 22.22], [6.337, 10.084, 22.218], [9.916, 4.661, 20.046], [4.584, 3.421, 21.741], [0.595, 3.21, 15.017], [6.336, 8.711, 23.688], [9.834, 8.71, 23.699], [8.095, 8.673, 21.736], [6.532, 6.247, 16.134], [2.832, 6.272, 23.748], [6.329, 9.641, 20.066], [4.584, 0.696, 21.932], [9.832, 4.83, 22.224], [8.084, 5.949, 21.928], [6.335, 1.019, 23.746], [2.859, 9.87, 20.139], [7.957, 8.279, 19.696], [4.584, 7.418, 23.32], [1.207, 3.415, 19.604], [1.076, 8.672, 21.736], [8.086, 3.423, 21.739], [9.639, 9.806, 20.08], [5.214, 7.675, 17.651], [7.677, 1.564, 18.87], [1.083, 0.7, 21.931], [2.831, 4.832, 22.226], [4.583, 5.946, 21.933], [1.025, 8.614, 19.507], [6.377, 4.288, 19.857], [6.336, 3.46, 23.694], [4.554, 4.455, 17.948], [8.086, 0.699, 21.928], [8.627, 4.126, 17.849], [7.989, 6.689, 18.256], [1.083, 3.421, 21.744], [2.83, 8.712, 23.688], [6.334, 6.271, 23.747], [8.086, 2.166, 23.322], [6.334, 4.833, 22.223], [6.117, 5.861, 18.268], [4.585, 8.671, 21.736], [3.493, 3.07, 15.292], [0.789, 7.622, 17.551], [9.339, 0.532, 18.39], [6.083, 7.088, 19.874], [9.934, 7.338, 19.717], [6.311, 9.922, 15.504], [8.086, 7.418, 23.319], [1.101, 4.762, 17.993], [9.83, 3.458, 23.698], [2.017, 2.225, 14.23], [2.807, 0.75, 18.539], [1.081, 7.42, 23.32], [2.877, 4.575, 20.12], [9.831, 6.267, 23.748], [9.834, 10.08, 22.222], [9.834, 1.015, 23.749], [1.082, 5.947, 21.932], [4.578, 8.625, 19.518], [9.757, 5.468, 16.029], [4.663, 1.673, 18.527], [9.982, 5.976, 18.166], [2.834, 3.461, 23.699], [1.083, 2.166, 23.326], [9.469, 1.406, 16.566], [7.707, 9.9, 13.8], [2.816, 7.538, 19.118], [2.705, 2.05, 20.115], [7.559, 6.05, 13.051], [2.075, 2.522, 17.711], [3.038, 6.027, 16.223], [5.732, 3.283, 15.345], [1.656, 0.264, 14.257], [8.116, 5.9, 14.939], [9.421, 3.343, 16.106], [10.138, 9.448, 15.712], [3.727, 9.615, 17.746], [8.445, 7.925, 15.235], [5.952, 0.892, 17.016], [7.829, 3.838, 14.993], [6.884, 8.336, 16.483], [2.792, 4.219, 16.853]]}, "structure_after_r2SCAN": {"cell_angstrom": [10.5, 10.5, 29.0], "elements": "O Si Si O O Si Si O O Si O O Si O O O O O Si O O O O O O O O O Si O O Si O O O Si Si O O O Si O O O Si O O Si O O Si Si Si O Si O O O O Si O O Si Si Si O Si Si O O O O Hf Hf O Hf Hf O O O Hf Hf O O O O O O O O O O Hf O O O Hf Hf Hf O O O O O O Hf O Hf O O O O O O O O O Hf Hf Hf O O O Hf O O O Hf O O Hf Hf Hf O O Hf O O Hf O O Hf O Hf O Ag O O O O O Ag O Sn Sn Ag O O Ag O Sn Sn", "tags": "100010111110100100110000101010101110111100001000010111000110101000100110121112112212122212122221121221112221121211222221211111121211212222111122111111111111111111", "positions_angstrom": [[9.972, 0.148, 9.852], [2.773, 7.508, 6.132], [5.548, 6.995, 6.937], [3.584, 1.217, 7.878], [1.806, 1.476, 9.847], [3.217, 6.475, 8.643], [7.969, 6.083, 11.294], [2.264, 2.642, 12.224], [3.953, 2.823, 9.792], [6.773, 1.074, 11.091], [8.578, 2.539, 9.15], [2.497, 7.604, 7.732], [1.185, 2.23, 11.134], [8.548, 8.969, 5.975], [0.393, 4.509, 6.711], [9.497, 9.329, 12.046], [6.854, 7.806, 7.449], [10.115, 5.268, 9.074], [3.367, 1.36, 9.454], [5.132, 8.231, 11.008], [9.142, 8.653, 8.545], [6.147, 5.694, 6.175], [2.276, 0.732, 5.745], [8.913, 0.657, 7.512], [8.267, 4.581, 10.734], [10.33, 0.14, 5.367], [0.296, 1.166, 12.053], [8.212, 4.478, 7.418], [9.571, 0.31, 11.419], [4.796, 1.503, 5.595], [6.902, 6.785, 10.276], [2.027, 4.667, 6.665], [3.965, 0.024, 10.149], [8.216, 1.111, 11.872], [0.138, 3.333, 10.644], [0.05, 9.358, 8.965], [5.35, 3.612, 9.696], [1.135, 8.015, 12.666], [5.726, 0.192, 11.952], [2.658, 8.07, 14.793], [6.69, 4.342, 6.876], [7.545, 0.778, 5.251], [4.416, 7.71, 5.98], [2.776, 3.269, 6.255], [9.365, 3.862, 9.835], [5.593, 3.934, 8.018], [2.401, 5.958, 5.697], [9.656, 5.201, 7.527], [9.346, 6.672, 6.916], [6.292, 2.53, 10.539], [8.824, 0.057, 5.98], [4.527, 9.668, 11.434], [10.463, 8.07, 11.574], [0.689, 8.404, 10.115], [1.202, 10.078, 6.072], [2.55, 5.073, 8.153], [4.798, 6.534, 8.297], [9.429, 6.838, 11.436], [3.473, 6.679, 10.201], [6.364, 1.635, 6.008], [5.262, 5.009, 10.484], [6.475, 1.238, 7.59], [5.217, 6.689, 10.373], [3.366, 1.736, 6.362], [7.773, 1.135, 8.574], [0.888, 9.844, 7.663], [2.197, 8.939, 13.55], [8.456, 7.984, 7.24], [6.737, 3.186, 5.763], [3.392, 9.483, 12.554], [7.201, 0.222, 9.757], [1.851, 8.677, 5.479], [4.083, 2.755, 19.201], [4.252, 1.609, 22.853], [0.628, 9.713, 17.737], [7.96, 2.673, 19.157], [2.636, 7.171, 16.58], [2.501, 0.461, 23.277], [9.772, 1.588, 18.92], [7.767, 8.809, 17.431], [2.499, 9.527, 21.749], [6.004, 9.525, 21.748], [9.57, 4.113, 19.565], [4.251, 2.862, 21.271], [0.436, 2.778, 14.802], [6.004, 8.152, 23.218], [9.502, 8.152, 23.229], [7.762, 8.114, 21.266], [6.214, 5.707, 15.671], [2.499, 5.714, 23.278], [6.016, 9.105, 19.6], [4.252, 0.138, 21.462], [9.499, 4.272, 21.754], [7.751, 5.39, 21.458], [6.002, 0.46, 23.276], [2.497, 9.318, 19.679], [7.658, 7.771, 19.225], [4.251, 6.86, 22.85], [0.882, 2.843, 19.148], [0.743, 8.114, 21.266], [7.754, 2.864, 21.269], [9.313, 9.289, 19.578], [4.834, 7.034, 17.191], [7.356, 1.009, 18.408], [0.75, 0.141, 21.46], [2.498, 4.273, 21.756], [4.25, 5.387, 21.463], [0.736, 8.082, 19.042], [6.058, 3.742, 19.388], [6.003, 2.902, 23.224], [4.225, 3.966, 17.493], [7.753, 0.141, 21.458], [8.176, 3.642, 17.389], [7.696, 6.236, 17.738], [0.75, 2.863, 21.274], [2.497, 8.153, 23.218], [6.001, 5.712, 23.276], [7.753, 1.608, 22.851], [6.001, 4.274, 21.753], [5.865, 5.272, 17.806], [4.252, 8.112, 21.266], [3.308, 2.495, 14.99], [0.574, 7.019, 17.142], [9.005, 0.003, 17.872], [5.817, 6.535, 19.391], [9.623, 6.813, 19.273], [6.008, 9.392, 15.056], [7.753, 6.86, 22.849], [0.72, 4.164, 17.52], [9.497, 2.9, 23.227], [1.796, 1.748, 13.957], [2.519, 0.195, 18.097], [0.748, 6.861, 22.85], [2.529, 4.028, 19.637], [9.498, 5.708, 23.278], [9.502, 9.522, 21.751], [9.501, 0.457, 23.279], [0.749, 5.388, 21.462], [4.297, 8.061, 19.101], [9.458, 4.986, 15.615], [4.35, 1.169, 18.064], [9.66, 5.435, 17.766], [2.501, 2.903, 23.229], [0.75, 1.607, 22.856], [9.053, 0.945, 16.033], [8.017, 10.058, 14.216], [2.532, 6.979, 18.71], [2.391, 1.489, 19.669], [7.267, 5.885, 12.71], [1.778, 1.973, 17.29], [2.657, 5.447, 15.698], [5.52, 2.748, 14.896], [1.502, -0.209, 14.117], [7.83, 5.447, 14.54], [9.127, 2.899, 15.684], [10.047, 8.436, 15.548], [3.525, 9.085, 17.388], [8.173, 7.434, 14.874], [5.486, 0.315, 16.521], [7.607, 3.377, 14.452], [6.55, 7.797, 16.041], [2.446, 3.678, 16.425]]}, "run_times": ["melt and quench of 2 cells with the learned potential PET-MAD, 64 runs (162 atoms): 2,588 to 4,811 s each on 4 vCPUs (AMD EPYC, Intel Xeon).", "r²SCAN relaxation, 127 runs (162 atoms): 123 to 1,212 s each on 16 vCPUs (AMD EPYC, Intel Xeon).", "HSE06 single point, 3 runs (162 atoms): 427 to 565 s each on 16 vCPUs (AMD EPYC)."]}